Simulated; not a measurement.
{"formula": "Mg2Cu2Al3", "space_group": "C2/m", "property": "orbital make-up of the electronic states", "method": {"name": "r²SCAN, with Löwdin's projections of the states", "program": "our DFT code", "known_error": "In our tests on 61 crystals, our DFT code and VASP agreed within 0.05 eV on a centre and 1 point on a share nine times in ten, but another choice of orbitals often changes a share by 10 to 60% of itself, and typically moves a centre by 0.1 eV, or by 0.3 for an early metal's d and 0.7 for a metal's p."}, "notes": ["Our DFT code projects the states on free atoms' orbitals, made orthogonal by Löwdin's method, and our own script averages over energy, so counts and shares are approximate.", "A shell's centre is the mean energy of the middle 80% of its filled states, over all its element's atoms, and its marks are the means around their 10% and 90% points. Its count includes its share of the bonds, so a formally empty shell has one too.", "Energies are from the Fermi level, and states are counted down to −12 eV, or −17 for Al 3p. A shell may have gaps between its marks, so its centre is a mean and needn't be a level. Weight in a distant band can pull a mark far out, and the centre too.", "Densities of states are of both spins, and are converged to about 5%, except beside narrow peaks and in dips. Those at the Fermi level are averaged over about 0.1 eV, so beside a steep edge they take in its tail."], "caution": "Some of these results are doubtful; see the notes after them.", "structure": {"cell": {"a": 9.391, "b": 4.043, "c": 6.652, "beta": 115.9}, "sites": [["Mg", "4i", 0.3509, 0, 0.2117], ["Cu", "4i", 0.3691, 0, 0.8005], ["Al", "2a", 0, 0, 0], ["Al", "4i", 0.1297, 0, 0.4451]], "relaxed_in": "r²SCAN", "starting_structure": "a calculated one from the Alexandria database"}, "values": {"filled_shells": {"Cu 3d": {"electrons_per_atom": 9.7, "centre_eV": -4.13, "lower_mark_eV": -4.9, "upper_mark_eV": -3.3}, "Al 3p": {"electrons_per_atom": 2.8, "centre_eV": -3.64, "lower_mark_eV": -7.3, "upper_mark_eV": -0.8}}, "states_at_the_fermi_level_per_eV_per_atom": 0.25, "mean_states_per_eV_per_atom_in_ranges_from_the_fermi_level": {"−1.5 to 0 eV": 0.29, "−0.3 to 0 eV": 0.27, "0 to 0.3 eV": 0.26, "0 to 1.5 eV": 0.29}, "shares_at_the_fermi_level_percent": {"Al 3p": 52, "Cu 3d": 7, "the rest": 40}, "states_at_the_fermi_level_per_eV_per_atom_of_its_element": {"Cu 3d": 0.063, "Al 3p": 0.31}}, "ground_state": {"method": "r²SCAN", "program": "our DFT code", "energy_above_hull_meV_per_atom": 28, "magnetic_order": "none"}, "notes_on_the_results": {"notes": ["Within 1.5 eV of the Fermi level the density of states, per eV and atom and averaged over about 0.1 eV, is highest (0.36) at the upper end of that range. Within 1.5 eV of the Fermi level it is lowest (0.25) at the Fermi level.", "The rest of the states lies in shells that aren't named, such as most elements' outer s, or in no orbital, as between the atoms. At the Fermi level it is so large that the named shells are a poor description. Most metals' empty p shells aren't projected on, so their neighbours' counts and shares take in part of that weight."]}, "run_times": {"this_property": ["Our DFT code, r²SCAN single point with density of states (7 atoms, 10×10×10 k-mesh, 19×19×19 k-mesh for the density of states): 42 s on 16 vCPUs (AMD EPYC)."]}}